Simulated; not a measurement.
{"formula": "EuUO4", "space_group": "R-3m", "property": "magnetic ground state among collinear orders", "method": {"name": "r²SCAN", "program": "dft", "known_error": "On compounds of Ce, Yb and the actinides in our tests, it told rightly whether a magnet has a net moment or is an antiferromagnet in 29 of 41, and gave moments to 30 of 43 that have no magnetic order. Its competing phases and elements may have used any of our builds. Put on one zero, their energies agreed within 0.13 meV per atom in nine of ten, but about one magnetic run in fifty ended in another state."}, "notes": ["The moments are spins alone, and a site's is that within a sphere whose radius is about 0.4 of its atom's shortest bond.", "A label such as O1 counts that element's sites, in the structure's order.", "The values with spin–orbit coupling rest on a further run, with no atom moved and the spins started along c. All the others leave it out. A small change in an actinide's spin doesn't show that the coupling matters little.", "The polarisation is averaged over about 0.1 eV.", "r²SCAN can make the volume of a compound of divalent Eu 5% too small. It also binds trivalent Eu too weakly, by about 0.6 eV for each Eu atom beyond its usual error, in our test against measurement.", "A partly filled 5f shell has several states in r²SCAN, and a calculation can end in one that is up to 0.1 eV per atom above the lowest, with another gap and another ranking of the magnetic orders.", "The moments on uranium are the spins alone, without the orbital moment, which opposes the spin and is usually as large or larger. The real moments on uranium, and their order, may be quite different, or they may vanish.", "r²SCAN can give a metal moments that are too large, or that the real one lacks, and can choose the wrong order."], "caution": "Some of these results are doubtful; see the notes after them.", "structure": {"cell": {"a": 3.894, "c": 18.17}, "sites": [["Eu", "3a", 0, 0, 0], ["U", "3b", 0, 0, 0.5], ["O", "6c", 0, 0, 0.1347], ["O", "6c", 0, 0, 0.3859]], "relaxed_in": "r²SCAN", "starting_structure": "a calculated one from the Alexandria database"}, "values": {"magnetic_order": "ferromagnetic", "kind_of_order_is_decided_in_this_method": true, "net_moment_μB_per_formula_unit": 7.0, "magnetisation_T": 1.03, "site_moments_μB": {"Eu": 6.23, "U": 0.63, "O1": -0.05, "O2": -0.06}, "spin_polarisation_at_fermi_level_percent": 100, "whole_band_gap_of_the_insulating_spin_eV": 3.14, "with_spin_orbit": {"sizes_of_spin_moments_μB": {"Eu": 6.21, "U": 0.57}, "net_spin_moment_μB_per_formula_unit": 6.92}, "without_it_on_the_same_k_points": {"sizes_of_spin_moments_μB": {"Eu": 6.23, "U": 0.63}, "net_spin_moment_μB_per_formula_unit": 7.0}, "list_of_orders_from_another_structure_or_filling": [{"order": "parallel spins", "energy_meV_per_magnetic_atom": 0}, {"order": "spins opposed in none of the U–U pairs at 3.87 Å, all at 6.46 Å and half of the Eu–U pairs at 3.75 Å", "energy_meV_per_magnetic_atom": 7.7}, {"order": "spins opposed in all of the U–U pairs at 3.87 Å, 2/3 at 6.46 Å and all of the Eu–U pairs at 3.75 Å", "energy_meV_per_magnetic_atom": 14.9}, {"order": "Eu opposed to U (spins opposed in none of the U–U pairs at 3.87 Å, none at 6.46 Å and all of the Eu–U pairs at 3.75 Å)", "energy_meV_per_magnetic_atom": 15.4}]}, "ground_state": {"method": "r²SCAN", "program": "dft", "energy_above_hull_meV_per_atom": 0}, "notes_on_the_results": {"notes": ["By their coarse meshes of k-points, the list's energies can be several meV off.", "The runs in the list of orders had another structure, spin state or filling of the orbitals than the ground state, so their energies don't measure the coupling of its spins.", "Its Eu has a moment of about 6 μB, which marks it as trivalent, or nearly so. The real trivalent ion has no moment in its ground state, since its orbital moment, which is left out here, cancels its spin. r²SCAN also puts its one empty majority-spin 4f level at or just above the Fermi level, which closes any real gap or makes it far too narrow.", "This is the lowest state found from 20 collinear starts. The list's distances and energies, per Eu or U atom, are from rougher runs with fewer k-points, on one structure close to the final one. With the two compared states relaxed and with the full k-points, the best other state lies 8.1 meV per Eu or U atom higher. The list leaves out further states, from +23 up.", "Parallel spins gain 36 meV per Eu or U atom on leaving the crystal's symmetry, under which the electrons share a degenerate level's orbitals equally. That comes from filling some of those orbitals rather than others, together with the distortion, and mostly from the filling if the atoms hardly move.", "Spin–orbit coupling, which the search of orders leaves out, splits an f shell's levels by itself, so the real crystal may gain nothing by distorting.", "A distortion to a lower symmetry strains the crystal by up to 1.1% and shifts atoms by up to 0.02 Å, which is averaged out in the structure that is given. Before that averaging, U has 8 O (2 at 2.07, 2 at 2.29 and 4 at 2.34 Å).", "It is a half-metal, with its gap in the minority spin. r²SCAN puts europium's filled 4f states too high, which often closes a gap, and then makes its magnetic order and spin polarisation unreliable. In that functional the crystal's electrons nearly fill whole bands, so the real one may well be a semiconductor. r²SCAN puts the filled 5f levels of uranium too high and the empty ones too low, which can close a gap, and then makes its magnetic order and spin polarisation unreliable. Such salts are usually insulators, so the real crystal may well have a gap."]}}